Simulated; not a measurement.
{"formula": "FeCo3Pt", "space_group": "P2_1/m", "property": "electric field gradients and quadrupole couplings", "method": {"name": "r²SCAN", "program": "dft", "known_error": "These runs use the DFT code's usual PAW data, as the ground state did."}, "notes": ["The gradients are for atoms at rest. Vzz is the tensor's principal value of largest size. A coupling is the size of eQVzz/h, for the isotope's tabulated quadrupole moment Q (Stone, IAEA, INDC(NDS)-0833, 2021). A site's number counts its element's sites in the structure's order.", "Spin–orbit coupling is left out, which can move the gradients at and beside Pt. In our tests it moved some heavy elements' by next to nothing, and Bi's in Bi₂Se₃ by over half.", "We haven't compared a gradient at Pt with measurement, so the known error doesn't cover it.", "The gradients are those of the magnetic state, whose order, uneven filling of the orbitals or slight distortion can give a site a gradient or an asymmetry that the structure's symmetry forbids. Where it makes a site's atoms differ, the largest is given. An NQR line leaves out the hyperfine field of that order, which would split it.", "The remaining notes are on the crystal's structure and ground state.", "r²SCAN puts the magnetic metals Cr, Fe and Co too low in energy beside many of their compounds, so one that has been made can seem unstable, most of all where that element is among its competing phases.", "r²SCAN can give a metal moments that are too large, or that the real one lacks, and can choose the wrong order."], "caution": "Some of these results are doubtful; see the notes after them.", "values": {"sites": {"Fe": {"Vzz_1e21_V_per_m2": 1.47, "asymmetry": 0.3}, "Co1": {"Vzz_1e21_V_per_m2": 1.5, "asymmetry": 0.2, "isotope": "59Co", "quadrupole_coupling_size_MHz": 15.2, "highest_NQR_line_MHz": 3.25}, "Co2": {"Vzz_1e21_V_per_m2": -1.98, "asymmetry": 0.28, "isotope": "59Co", "quadrupole_coupling_size_MHz": 20.1, "highest_NQR_line_MHz": 4.27}, "Co3": {"Vzz_1e21_V_per_m2": 2.18, "asymmetry": 0.68, "isotope": "59Co", "quadrupole_coupling_size_MHz": 22.1, "highest_NQR_line_MHz": 4.51}, "Pt": {"Vzz_1e21_V_per_m2": -3.91, "asymmetry": 0.42, "Vzz_axis": "at 42° to its shortest bond (to Co)"}}}, "structure": {"cell": {"a": 5.752, "b": 3.633, "c": 5.789, "beta": 91.13}, "sites": [["Fe", "2e", 0.179, 0.25, 0.0487], ["Co", "2e", 0.3612, 0.25, 0.4611], ["Co", "2e", 0.5467, 0.25, 0.8436], ["Co", "2e", 0.7279, 0.25, 0.2483], ["Pt", "2e", 0.9488, 0.25, 0.6641]], "relaxed_in": "r²SCAN", "starting_structure": "a calculated one from the Alexandria database"}, "ground_state": {"method": "r²SCAN", "program": "dft", "energy_above_hull_meV_per_atom": 102, "magnetic_order": "ferromagnetic"}, "notes_on_the_results": {"notes": ["By Löwdin's projections in the DFT code, Pt's d orbitals hold 9.07 electrons, and dxy + dx²−y² − (dxz + dyz)/2 − dz² is 0.00, with z along the axis of Vzz. These counts move charge from anions to cations, so they compare only between sites with like neighbours, and to about 0.03 electron. A positive imbalance makes Vzz more positive, but uneven p orbitals, which aren't counted, often outweigh it.", "The gradient at Pt is what is left of large parts that cancel.", "At Fe, Co1, Co2 and Co3, a coarser mesh of k-points may change the gradient by up to a quarter, or by 0.04 × 10²¹ V/m² where it is small."]}, "run_times": {"this_property": ["r²SCAN single point with electric field gradients (10 atoms, 3,136 k-points, spin-polarised): 2.2 min on 16 vCPUs (Intel Xeon).", "r²SCAN single point with electric field gradients on a coarser k-mesh as a check (10 atoms, 1,512 k-points, spin-polarised): 1.8 min on 16 vCPUs (Intel Xeon).", "r²SCAN single point (10 atoms, 672 k-points, spin-polarised): 71 s on 16 vCPUs (AMD EPYC).", "Together these used 83 vCPU-minutes."]}}